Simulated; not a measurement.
{"formula": "K3FeO4", "space_group": "Pnma", "property": "relaxed structure and formation energy", "method": {"name": "r²SCAN+U (U = 2.5 eV on Fe)", "program": "dft", "known_error": "On oxides and halides with a U in our tests, it missed measured formation enthalpies by 0.03 eV per atom and volumes by 1% on average. Its competing phases and elements may have used any of our builds. Put on one zero, their energies agreed within 0.13 meV per atom in nine of ten, but about one magnetic run in fifty ended in another state."}, "notes": ["The hull is built from a list of measured and predicted phases of these elements, in the same method. Most of those were relaxed by a learned potential and then loosely by DFT, which in a few left the potential's cell as it was.", "The energies of the metals with a U, and of O₂, F₂ and Cl₂, each have a shift that is fitted to measured formation enthalpies.", "A label such as K1 counts that element's sites, in the structure's order.", "The formation energy is relative to bcc K, Fe's fitted energy and O₂'s fitted energy.", "In our tests on oxides, the gap in r²SCAN with a U missed measured ones by 0.5 eV on average, and was about as often too wide as too narrow.", "r²SCAN+U can choose the wrong magnetic order, or give one to a crystal that really has none."], "caution": "Some of these results are doubtful; see the notes after them.", "values": {"formation_energy_eV_per_atom": -1.53, "energy_above_hull_meV_per_atom": 3, "band_gap_eV": 0.69, "gap_is_direct": true, "least_direct_gap_eV": 0.69, "density_g_per_cm3": 2.93, "volume_Å3_per_atom": 16.8, "magnetic_order": "ferromagnetic", "kind_of_order_is_decided_in_this_method": false, "net_moment_μB_per_formula_unit": 3.0, "dimensions_of_bonding": 3, "is_polar": false, "nearest_neighbours_Å": {"Fe–O": 1.7, "K–O": 2.6}, "neighbours": {"K1": "7 O (2 at 2.60 to 2.69 and 5 at 3.07 to 3.13 Å, the nearest two 86° apart) [2 more O at 3.66 Å]", "K2": "8 O at 2.71 to 3.39 Å, 3 Fe (1 at 3.24, 1 at 3.40 and 1 at 3.45 Å) and 1 K at 3.28 Å", "Fe": "4 O (2 at 1.70 and 2 at 1.73 Å) [FeO₄ tetrahedron, angles 104 to 127°]", "O1": "1 Fe at 1.70 Å and 6 K at 2.69 to 3.07 Å", "O2": "1 Fe at 1.70 Å and 5 K (1 at 2.60, 2 at 2.72 and 2 at 2.76 Å)", "O3": "1 Fe at 1.73 Å and 6 K at 2.71 to 3.39 Å"}, "lowest_mixture_of_other_formulas": [{"formula": "K4Fe2O5", "space_group": "P2_1/c", "share_of_atoms": 0.688, "formation_energy_eV_per_atom": -1.716, "structure_is_from": "the Materials Project"}, {"formula": "K4(O2)3", "space_group": "R3c", "share_of_atoms": 0.312, "formation_energy_eV_per_atom": -1.132, "structure_is_by_analogy": true}], "energy_above_that_mixture_meV_per_atom": 3}, "measured": ["Measured at an unlisted temperature: a = 7.702 Å, b = 9.092 Å and c = 7.837 Å (Hoppe and Mader, Zeitschrift für anorganische und allgemeine Chemie 586, 115, 1990; COD 1540116). The relaxed volume is 2.0% smaller. In the measured cell, the relaxed fractional coordinates put every atom within 0.06 Å of its measured place.", "Measured: volume 17.15 Å³/atom (diffraction)."], "structure": {"cell": {"a": 7.643, "b": 9.036, "c": 7.786}, "sites": [["K", "4c", 0.1703, 0.25, 0.0571], ["K", "8d", 0.0355, 0.5354, 0.2807], ["Fe", "4c", 0.2269, 0.25, 0.5079], ["O", "4c", 0.0216, 0.25, 0.4233], ["O", "4c", 0.214, 0.25, 0.7255], ["O", "8d", 0.185, 0.5786, 0.9581]], "relaxed_in": "r²SCAN+U (U = 2.5 eV on Fe)", "before_relaxation": {"source": "a measured one from the Crystallography Open Database", "space_group": "Pnma", "cell": {"a": 7.702, "b": 9.092, "c": 7.837}, "sites": [["K", "4c", 0.1721, 0.25, 0.0623], ["K", "8d", 0.0363, 0.5371, 0.2805], ["Fe", "4c", 0.2254, 0.25, 0.5087], ["O", "4c", 0.0211, 0.25, 0.4221], ["O", "4c", 0.2153, 0.25, 0.7277], ["O", "8d", 0.1824, 0.5835, 0.9553]]}}, "notes_on_the_results": {"notes": ["DFT reaches this structure both by itself and after a learned potential has taken the relaxation's first steps. No distortion of lower symmetry was looked for, except any that an order of spins or orbitals brings, so the crystal may be unstable against one.", "The lowest orders that were compared lie within 1 meV per magnetic atom of each other, so in this method the crystal would order only below about 10 K, if at all, unless other pairs of spins couple more strongly.", "Another structure of this formula, one built by analogy with a form of K₃MnO₄, in space group Fmm2, lies 32 meV per atom above the crystal.", "The relaxed crystal is itself among the listed phases, one from the Materials Project, and the Materials Project or the COD lists a sample in its space group.", "The magnetic order is undecided, since the lowest states are too close to rank with confidence.", "The gap depends on the order: in r²SCAN+U and on the same k-points, another state, with opposed spins and no net moment, has a gap that is 0.13 eV wider.", "Occupations of the d shells' natural orbitals, out of 1 for each spin, with U = 2.5 eV on Fe: Fe, majority 0.99 × 3, 0.65, 0.63 and minority 0.42, 0.40, 0.37, 0.29, 0.27.", "The electrons with a U may settle in several states, and this is the lowest that a search found in this cell.", "The band gap is direct, at Γ. Both edges of the gap belong to the majority spin."]}, "run_times": {"relaxation_and_ground_state": ["The learned potential PET-OMat, first guess at the structure, which DFT may not use (32 atoms): 11 s on 4 vCPUs (Intel Xeon).", "r²SCAN+U single point, 16 runs (32 atoms): from 22 s to 1.9 min (both of those: 3×3×3 k-mesh, spin-polarised) on 4 vCPUs, summing to 14 min.", "r²SCAN+U single point, 17 runs (spin-polarised): from 18 s (32 atoms, 3×3×3 k-mesh) to 2.5 min (64 atoms, 48 k-points) on 16 vCPUs, summing to 11 min.", "r²SCAN+U single point, 4 runs (64 atoms, spin-polarised): from 3 s (18 k-points, light settings) to 4 s (48 k-points) on one H100 GPU, summing to 15 s.", "r²SCAN+U search for the lowest filling of the orbitals, 4 runs (32 atoms, 4 k-points, spin-polarised, light settings): 30 to 39 s each on 4 vCPUs, summing to 2.3 min.", "r²SCAN+U relaxation, 2 runs (32 atoms, 36 k-points, spin-polarised): 4 s (2 steps) and 6 s (8 steps) on one H100 GPU.", "r²SCAN+U single point, 2 runs (32 atoms, spin-polarised): 15 s (3×3×3 k-mesh) and 33 s (96 k-points) on 16 vCPUs (AMD EPYC).", "r²SCAN+U single point, 2 runs (32 atoms, 12 k-points, spin-polarised, light settings): 22 to 25 s each on 4 vCPUs (AMD EPYC).", "r²SCAN+U relaxation (32 atoms, 3×3×3 k-mesh, spin-polarised, 5 steps): 20 s on 16 vCPUs (AMD EPYC).", "r²SCAN+U single point with band energies, 2 runs (32 atoms, 96 k-points, spin-polarised): 36 s (bands at 4 k-points) and 69 s (bands at 72 k-points) on 16 vCPUs (AMD EPYC).", "Together these used 4.9 vCPU-hours and 24 s of an H100."]}}